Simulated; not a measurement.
{"fragment": "CH3CHCH2", "formula": "C3H6", "face": "Al₃Ti(110)", "about": "Part of a network of reactions for the thermal atomic layer deposition of Al3Ti on itself. The slab was cut from the crystal at rev-vdW-DF2's lattice (a = 3.833, c = 8.610 Å), and is 8.1 Å thick, with its lowest 57% of atoms held and Al outermost. In rev-vdW-DF2 it had the lowest surface energy of 23 endings of 9 low-index faces that aren't polar, each in its smallest cell, at chemical potentials midway between those of the film's equilibria with its two neighbouring solids. In rev-vdW-DF2's tests of this slab with Cl, CO and an adatom, a finer k-mesh than the energies' moved an energy of adsorption by up to 0.03 eV (1.9%), a wider cell (where the site was the same) by 0.007 eV (0.5%), and more held layers by 0.07 eV (4.5%), where the percentages are of those energies' mean size.", "method": "Plane-wave PAW DFT. rev-vdW-DF2 made the structures and vibrations, from starts that learned potentials proposed, and r²SCAN+rVV10, optB88-vdW and RPBE are single points on those structures. optB88-vdW is close kin to rev-vdW-DF2, so their agreement shows little, and RPBE has no dispersion, so it binds large fragments too weakly. A star marks what is adsorbed. Each fragment is alone in its cell on a clean face, where a film that grows is crowded and rough. Energies are electronic, with no zero-point energy unless they say so. The slab is Al66Ti18, with its lowest 48 atoms held, in a cell of 1.40 nm² by 25 Å, with a dipole correction. Its k-mesh is 2×2 shifted for structures and 3×3 shifted for energies, which are extrapolated from a Gaussian smearing of 0.2 eV. Each energy had a search for lower electronic states. rev-vdW-DF2's also tested for a magnet, and the other methods have spin only where it found one. Free molecules and solids were relaxed in rev-vdW-DF2 too, in cells and meshes of their own, and each method has one cutoff for them and the slab. Atoms count as bonded within 1.22 times the sum of their covalent radii plus 0.1 Å, and hollows of different stacking aren't told apart. Wavenumbers are with the slab held still, so by the reduced mass the stretch of a bond to one of its atoms is too low, by up to about half where that atom is much the lighter.", "search": "The learned potential PET-MAD relaxed 112 starts, which were made by docking it at random sites. It then tried 64 changes to the lowest. Another learned potential relaxed 144 more starts. DFT relaxed 5 of the proposed structures.", "known_errors": ["Against 9 binding energies of H, O and small molecules on Ru, Rh and Ir, derived from measurements, the mean absolute error was 0.33 eV (29% of the mean size) in rev-vdW-DF2, 0.49 (43%) in r²SCAN+rVV10, 0.33 (29%) in optB88-vdW and 0.29 (25%) in RPBE. In rev-vdW-DF2, all of them were too strong. RPBE's error is mostly that of NH₃ and two alkanes, which it binds too weakly or not at all. In rev-vdW-DF2, 7 differences between them of over 0.2 eV (0.61 on average) were 25% off, and 100% had the right sign. So rev-vdW-DF2 missed our pass mark (0.2 eV and 25%, with differences under 50% off and 85% right in sign). Trends between faces are barely tested. No measured case had a halogen, a precursor or a large ligand, or was on Mo or a compound.", "A random 75 early fragments were searched again, about three times as hard and from another seed. In rev-vdW-DF2 that found a state over 0.1 eV lower (3% of a mean formation energy) in 6 of them, by at most 0.8 eV. The larger ones among them had had about 50 to 65 starts on PET-MAD, where later ones have 112."], "adsorption_energy_eV": {"reaction": "CH3CHCH2(g) → CH3CHCH2*", "rev-vdW-DF2": -0.41, "r²SCAN+rVV10": -0.43, "optB88-vdW": -0.45, "RPBE": 0.38, "range": "0.83 eV, 199% of their mean size (0.04 eV without RPBE)", "signs": "differ, but only by RPBE's"}, "formation_energy_eV": {"reaction": "3 CH4(g) → CH3CHCH2* + 3 H2(g)", "rev-vdW-DF2": 2.42, "r²SCAN+rVV10": 2.74, "optB88-vdW": 2.35, "RPBE": 3.42, "range": "1.07 eV, 39% of their mean size (0.39 eV without RPBE)", "signs": "agree"}, "desorption": {"about": "Whole, by detailed balance with an ideal gas, assuming that every collision sticks with no barrier, on 15 sites a nm². It may react sooner. The adsorbate's atoms vibrate harmonically on a rigid slab, with imaginary modes and those under 50 cm⁻¹ raised to that, which understates the entropy of what is loosely bound.", "°C": [200, 300, 400], "rev-vdW-DF2_zero_point_change_on_adsorbing_eV": -0.01, "unbound_at_this_structure_or_too_weakly_bound_for_a_rate_in": ["rev-vdW-DF2", "r²SCAN+rVV10", "optB88-vdW", "RPBE"]}, "in_rev-vdW-DF2": {"bonded": "C to 1 Al (×2)", "bonds_to_the_slab_Å": {"C1–Al(s)": [2.02], "C4–Al(s)": [2.0]}, "own_bonds_Å": {"C1–H2": 1.11, "C1–H3": 1.13, "C1–C4": 1.53, "C4–H5": 1.11, "C4–C6": 1.53, "C6–H7": 1.1, "C6–H8": 1.11, "C6–H9": 1.1}, "bader_charge_e": -1.43, "bader_charges_e": {"C1": -0.72, "H2": -0.0, "H3": -0.08, "C4": -0.58, "H5": -0.02, "C6": 0.02, "H7": -0.01, "H8": -0.02, "H9": -0.03}, "work_function_eV": {"clean": 4.3, "with_it": 4.28}, "largest_move_of_a_slab_atom_Å": 0.43, "wavenumbers_cm-1": "64 132 179 213 238 307 439 535 570 865 890 945 1007 1045 1113 1147 1278 1343 1348 1429 1437 2599 2832 2893 2898 2944 2976", "poses_and_their_eV_above_it_on_the_structures_mesh": [["C to 1 Al (×2)", 0.0], ["C to 1 Al (×2)", 0.02], ["no bond to the slab", 0.02], ["no bond to the slab", 0.05]], "structure_Å": "C1 0.00 0.00 1.38; H2 0.76 0.36 2.11; H3 -0.43 0.98 1.00; C4 -1.16 -0.81 1.97; H5 -0.77 -1.74 2.44; C6 -2.00 -0.03 2.97; H7 -2.83 -0.64 3.37; H8 -1.40 0.31 3.83; H9 -2.45 0.86 2.50; Al(s) 1.02 -1.11 0.03; Al(s) -2.02 -1.33 0.24"}, "run_times": ["a search for a fragment's poses with the learned potential PET-MAD (93 atoms): 387 s on 16 vCPUs (Intel Xeon).", "relaxations with a learned potential, and not DFT (93 atoms): 14 s on one shared H100.", "rev-vdW-DF2 relaxation of a slab, 6 runs (84 to 93 atoms): 22 to 454 s each on 16 vCPUs (AMD EPYC, Intel Xeon).", "rev-vdW-DF2 single point on a slab, with a search for lower electronic states, 3 runs (84 to 93 atoms): 16 to 228 s each on 16 vCPUs (AMD EPYC).", "r²SCAN+rVV10 single point on a slab, with a search for lower electronic states, 2 runs (84 to 93 atoms): 87 to 301 s each on 16 vCPUs (AMD EPYC, Intel Xeon).", "optB88-vdW single point on a slab, with a search for lower electronic states, 2 runs (84 to 93 atoms): 23 to 45 s each on 16 vCPUs (AMD EPYC).", "RPBE single point on a slab, with a search for lower electronic states, 2 runs (84 to 93 atoms): 21 to 54 s each on 16 vCPUs (AMD EPYC).", "rev-vdW-DF2 force constants of an adsorbate by finite differences in the DFT code, 2 runs (93 atoms): 653 to 732 s each on 16 vCPUs (AMD EPYC, Intel Xeon)."]}